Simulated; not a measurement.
{"formula": "Sr3IrO6", "space_group": "P2_1/c", "property": "relaxed structure and formation energy", "method": {"name": "r²SCAN", "program": "dft", "known_error": "On oxides and halides in our tests, it missed measured formation enthalpies by 0.07 eV per atom and volumes by 1% on average. Its competing phases and elements may have used any of our builds. Put on one zero, their energies agreed within 0.13 meV per atom in nine of ten, but about one magnetic run in fifty ended in another state."}, "notes": ["A learned potential took the relaxation's first steps, and DFT finished it. No distortion of lower symmetry was looked for, except any that an order of spins or orbitals brings, so the crystal may be unstable against one.", "The values with spin–orbit coupling rest on a further run, with no atom moved and the spins started along c. All the others leave it out.", "The hull is built from a list of measured and predicted phases of these elements, in the same method. Most of those were relaxed by a learned potential and then loosely by DFT, which in a few left the potential's cell as it was.", "In our tests the cohesive energies of 22 transition metals missed by 0.4 eV per atom on average, and a compound carries its elements' errors in proportion.", "A label such as Sr1 counts that element's sites, in the structure's order.", "The formation energy is relative to fcc Sr (ferromagnetic in r²SCAN, unlike the real metal; the moments lower that metal by about 8 meV per Sr atom), fcc Ir and O₂ molecules.", "With spin–orbit coupling a gap in r²SCAN is usually too narrow, so it needn't be nearer the real one than the gap without.", "The magnetic orders were compared without spin–orbit coupling, which is strong on Ir, and can change which is lowest.", "r²SCAN can choose the wrong magnetic order, or give one to a crystal that really has none."], "caution": "Some of these results are doubtful; see the notes after them.", "structure": {"cell": {"a": 5.817, "b": 6.055, "c": 10.133, "beta": 124.63}, "sites": [["Sr", "2a", 0, 0, 0], ["Sr", "4e", 0.263, 0.0536, 0.7477], ["Ir", "2d", 0.5, 0, 0.5], ["O", "4e", 0.1819, 0.0416, 0.2812], ["O", "4e", 0.2764, 0.6765, 0.0455], ["O", "4e", 0.3919, 0.2355, 0.0608]], "relaxed_in": "r²SCAN", "before_relaxation": {"source": "a calculated one from the Open Quantum Materials Database", "space_group": "P2_1/c", "cell": {"a": 5.821, "b": 6.062, "c": 10.137, "beta": 124.58}, "sites": [["Sr", "2a", 0, 0, 0], ["Sr", "4e", 0.2632, 0.0536, 0.7475], ["Ir", "2d", 0.5, 0, 0.5], ["O", "4e", 0.1774, 0.0439, 0.28], ["O", "4e", 0.2757, 0.6782, 0.0469], ["O", "4e", 0.3931, 0.2337, 0.0632]]}}, "values": {"formation_energy_eV_per_atom": -2.292, "energy_above_hull_meV_per_atom": 14, "cohesive_energy_eV_per_atom": 5.25, "band_gap_eV": 0.78, "gap_is_direct": false, "least_direct_gap_eV": 0.91, "density_g_per_cm3": 6.23, "volume_Å3_per_atom": 14.68, "magnetic_order": "antiferromagnetic", "kind_of_order_is_decided_in_this_method": true, "net_moment_μB_per_formula_unit": 0.0, "formation_energy_with_spin_orbit_eV_per_atom": -2.3, "band_gap_with_spin_orbit_eV": 0.66, "dimensions_of_bonding": 3, "is_polar": false, "nearest_neighbours_Å": {"Ir–O": 1.93, "Sr–O": 2.41}, "neighbours": {"Sr1": "6 O (2 at 2.41, 2 at 2.42 and 2 at 2.45 Å) [SrO₆ octahedron, angles 86 to 94°]", "Sr2": "8 O at 2.50 to 3.02 Å [1 more O at 3.45 Å]", "Ir": "6 O (4 at 1.93 and 2 at 1.94 Å) [IrO₆ octahedron]", "O1": "1 Ir at 1.93 Å and 3 Sr (1 at 2.42, 1 at 2.50 and 1 at 2.55 Å)", "O2": "1 Ir at 1.93 Å and 4 Sr at 2.41 to 2.94 Å", "O3": "1 Ir at 1.94 Å and 4 Sr at 2.45 to 3.02 Å"}, "shortest_distances_of_other_pairs_Å": {"Sr–Sr": 3.4, "Sr–Ir": 3.43}, "lowest_mixture_of_other_formulas": [{"formula": "Sr11Ir4O24", "space_group": "I4_1/a", "share_of_atoms": 0.78, "formation_energy_eV_per_atom": -2.206, "structure_is_by_analogy": true}, {"formula": "Sr4IrO6", "space_group": "R-3c", "share_of_atoms": 0.22, "formation_energy_eV_per_atom": -2.502, "structure_is_from": "the Materials Project"}], "energy_above_that_mixture_meV_per_atom": -21}, "notes_on_the_results": {"notes": ["Through its 6 O, Sr1 shares faces with 2 Sr, edges with 4 Sr, and corners with 2 Sr (Sr–O–Sr 106°) and 6 Ir. Through its 8 O, Sr2 shares faces with 1 Sr and 1 Ir, edges with 6 Sr and 2 Ir, and corners with 7 Sr and 1 Ir. Through its 6 O, Ir shares faces with 2 Sr, edges with 4 Sr, and corners with 8 Sr.", "The crystal lies 14 meV per atom above another structure of this formula, one built by analogy with a form of Sr₃WO₆, in space group P1. That structure has a formation energy of −2.306 eV per atom and 14.2 Å³ per atom, and is listed with 60 atoms in its primitive cell. On its own mesh of k-points, that structure's gap is 0.7 eV in r²SCAN (a full calculation may find another magnetic order, and a gap that differs by about 1 eV).", "The relaxed crystal is itself among the listed phases, one from OQMD.", "The band gap is indirect, from the zone-boundary point k = (0.5, 0.5, 0) to the zone-boundary point k = (0, 0, 0.5). The least direct gap lies at the zone-boundary point k = (0, 0, 0.5). Here k is in the reciprocal axes of the conventional cell.", "Without a U, the gap in r²SCAN of a compound with moments on an open d shell can be several times too narrow."]}, "run_times": {"relaxation_and_ground_state": ["The learned potential PET-MAD, first guess at the structure, which DFT may not use (20 atoms): 13 s on 4 vCPUs (AMD EPYC).", "r²SCAN single point, 8 runs: from 12 s (20 atoms, 36 k-points, spin-polarised) to 81 s (40 atoms, 32 k-points, spin-polarised, light settings) on 4 vCPUs, summing to 5.5 min.", "r²SCAN single point, 5 runs (spin-polarised): from 12 s (40 atoms, 32 k-points, light settings) to 31 s (20 atoms, 192 k-points) on 16 vCPUs, summing to 1.7 min.", "r²SCAN single point (40 atoms, 32 k-points, spin-polarised, light settings): 3 s on one H100 GPU.", "r²SCAN relaxation (20 atoms, 72 k-points, spin-polarised, 4 steps): 27 s on 16 vCPUs (AMD EPYC).", "r²SCAN single point with band energies (20 atoms, 140 k-points, bands at 240 k-points, spin-polarised): 5 s on one H100 GPU.", "r²SCAN single point with band energies, 2 runs (20 atoms, 140 k-points, spin-polarised): 48 s (bands at 30 k-points) and 3.1 min (bands at 82 k-points) on 4 vCPUs.", "r²SCAN single point with band energies (20 atoms, 36 k-points, bands at 11 k-points, spin-polarised): 11 s on 16 vCPUs (AMD EPYC).", "r²SCAN+SOC single point with band energies (20 atoms, 36 k-points, bands at 11 k-points): 4.6 min on 4 vCPUs (Intel Xeon 6975P-C).", "r²SCAN+SOC single point with band energies (20 atoms, 36 k-points, with a search for the band edges over many further k-points): 7.8 min on 16 vCPUs (AMD EPYC).", "Together these used 3.7 vCPU-hours and 8 s of an H100."]}}